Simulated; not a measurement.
{"formula": "C3HO6Tb", "space_group": "Pnma", "property": "infrared spectrum", "method": {"name": "r²SCAN+rVV10, from the harmonic vibrations at Γ and the Born charges, with the response to a field in r²SCAN", "program": "our DFT code", "known_error": "In our tests of r²SCAN on 200 measured infrared and Raman lines of 41 crystals, half of the frequencies were within 1.6% and nine in ten within 7%, soft ones worst, but no intensity was compared with a measurement; none of those tests used our PAW files with 4f in the core."}, "notes": ["By symmetry, the optical modes are 19Ag + 14B1g + 19B2g + 14B3g, seen in Raman spectra alone; 18B1u + 13B2u + 18B3u, seen in infrared spectra alone; and 14Au, seen in neither.", "Only a few kinds of bond are examined in naming a mode's motion, so it may also stretch others.", "The lines are at their harmonic, transverse frequencies, and a negative one is imaginary. Stability away from Γ wasn't calculated. Intensities are areas, averaged over directions and for a mole of the formula as it's written. A relative one has the largest as 100, and is null where symmetry forbids the line. Brackets give the direction of the field that is absorbed. Only the main shares of the kinetic energy are given.", "Harmonic stretches of bonds to H lie several per cent above the real ones.", "The remaining notes are on the crystal's structure and ground state.", "Tb is calculated as trivalent, with its 4f electrons held in the core, so their moment and levels are left out. Its PAW file is pslibrary's, regenerated with an added f projector that was set by agreement with VASP.", "Tb's filled 4f level can really lie above the anions' bands, and narrow the gap greatly.", "The gap in r²SCAN+rVV10 is usually too narrow, unless a real 4f level lies inside it."], "caution": "Some of these results are doubtful; see the notes after them.", "values": {"infrared_active_lines": 49, "strongest_line_cm-1": 1650, "its_intensity_km_per_mol": 2041, "total_intensity_km_per_mol": 6730, "highest_polar_longitudinal_frequency_cm-1": 3145, "lines": [{"frequency_cm-1": -40, "symmetry": "Au", "relative_intensity": null, "raman_active": false, "kinetic_energy": "O 54%, C 32%"}, {"frequency_cm-1": 58, "symmetry": "B3g", "relative_intensity": null, "raman_active": true, "kinetic_energy": "O 53%, C 27%, H 19%", "motion": "turns HCO₂ groups"}, {"frequency_cm-1": 60, "symmetry": "B1g", "relative_intensity": null, "raman_active": true, "kinetic_energy": "O 74%, Tb 16%"}, {"frequency_cm-1": 73, "symmetry": "Ag", "relative_intensity": null, "raman_active": true, "kinetic_energy": "Tb 72%, O 22%"}, {"frequency_cm-1": 76, "symmetry": "Au", "relative_intensity": null, "raman_active": false, "kinetic_energy": "O 44%, Tb 34%, C 19%"}, {"frequency_cm-1": 79, "symmetry": "B2g", "relative_intensity": null, "raman_active": true, "kinetic_energy": "Tb 73%, O 22%"}, {"frequency_cm-1": 94, "symmetry": "B2u (∥ b)", "relative_intensity": 1, "raman_active": false, "kinetic_energy": "O 56%, C 25%, H 19%", "motion": "turns HCO₂ groups"}, {"frequency_cm-1": 104, "symmetry": "Ag", "relative_intensity": null, "raman_active": true, "kinetic_energy": "Tb 66%, O 31%"}, {"frequency_cm-1": 104, "symmetry": "B3g", "relative_intensity": null, "raman_active": true, "kinetic_energy": "O 51%, Tb 26%, C 19%"}, {"frequency_cm-1": 110, "symmetry": "B3u (∥ a)", "relative_intensity": 0, "raman_active": false, "kinetic_energy": "Tb 72%, O 22%"}, {"frequency_cm-1": 119, "symmetry": "B2u (∥ b)", "relative_intensity": 0, "raman_active": false, "kinetic_energy": "O 58%, C 29%"}, {"frequency_cm-1": 130, "symmetry": "B1u (∥ c)", "relative_intensity": 0, "raman_active": false, "kinetic_energy": "O 51%, Tb 32%, C 17%"}, {"frequency_cm-1": 135, "symmetry": "Au", "relative_intensity": null, "raman_active": false, "kinetic_energy": "Tb 52%, O 33%"}, {"frequency_cm-1": 140, "symmetry": "B1g", "relative_intensity": null, "raman_active": true, "kinetic_energy": "C 49%, O 26%, H 18%"}, {"frequency_cm-1": 141, "symmetry": "B3g", "relative_intensity": null, "raman_active": true, "kinetic_energy": "Tb 64%, O 34%"}, {"frequency_cm-1": 151, "symmetry": "B3u (∥ a)", "relative_intensity": 0, "raman_active": false, "kinetic_energy": "O 64%, C 21%, Tb 15%"}, {"frequency_cm-1": 153, "symmetry": "Ag", "relative_intensity": null, "raman_active": true, "kinetic_energy": "O 69%, Tb 21%", "motion": "turns C₂O₄ groups"}, {"frequency_cm-1": 155, "symmetry": "B1u (∥ c)", "relative_intensity": 3, "raman_active": false, "kinetic_energy": "O 58%, Tb 28%"}, {"frequency_cm-1": 160, "symmetry": "Au", "relative_intensity": null, "raman_active": false, "kinetic_energy": "O 67%, C 31%"}, {"frequency_cm-1": 161, "symmetry": "B2u (∥ b)", "relative_intensity": 0, "raman_active": false, "kinetic_energy": "O 56%, C 35%", "motion": "shifts C₂O₄ groups"}, {"frequency_cm-1": 161, "symmetry": "B2g", "relative_intensity": null, "raman_active": true, "kinetic_energy": "Tb 68%, O 30%"}, {"frequency_cm-1": 164, "symmetry": "B1g", "relative_intensity": null, "raman_active": true, "kinetic_energy": "O 42%, Tb 39%"}, {"frequency_cm-1": 175, "symmetry": "B2g", "relative_intensity": null, "raman_active": true, "kinetic_energy": "O 79%", "motion": "turns C₂O₄ groups"}, {"frequency_cm-1": 178, "symmetry": "B1u (∥ c)", "relative_intensity": 2, "raman_active": false, "kinetic_energy": "Tb 54%, O 32%"}, {"frequency_cm-1": 191, "symmetry": "B3u (∥ a)", "relative_intensity": 6, "raman_active": false, "kinetic_energy": "O 41%, Tb 40%, C 19%"}, {"frequency_cm-1": 193, "symmetry": "B1g", "relative_intensity": null, "raman_active": true, "kinetic_energy": "O 84%", "motion": "turns HCO₂ groups"}, {"frequency_cm-1": 194, "symmetry": "B2u (∥ b)", "relative_intensity": 1, "raman_active": false, "kinetic_energy": "O 82%, C 15%"}, {"frequency_cm-1": 195, "symmetry": "Ag", "relative_intensity": null, "raman_active": true, "kinetic_energy": "O 61%, Tb 23%, C 15%"}, {"frequency_cm-1": 203, "symmetry": "Au", "relative_intensity": null, "raman_active": false, "kinetic_energy": "O 65%, H 17%, C 16%", "motion": "turns HCO₂ groups"}, {"frequency_cm-1": 208, "symmetry": "B3u (∥ a)", "relative_intensity": 0, "raman_active": false, "kinetic_energy": "O 62%, C 27%", "motion": "shifts HCO₂ groups"}, {"frequency_cm-1": 213, "symmetry": "B3g", "relative_intensity": null, "raman_active": true, "kinetic_energy": "O 65%, H 16%", "motion": "turns HCO₂ groups"}, {"frequency_cm-1": 214, "symmetry": "B2g", "relative_intensity": null, "raman_active": true, "kinetic_energy": "O 60%, Tb 36%"}, {"frequency_cm-1": 216, "symmetry": "B1u (∥ c)", "relative_intensity": 2, "raman_active": false, "kinetic_energy": "O 65%, Tb 18%"}, {"frequency_cm-1": 219, "symmetry": "B2u (∥ b)", "relative_intensity": 9, "raman_active": false, "kinetic_energy": "O 80%, Tb 15%"}, {"frequency_cm-1": 220, "symmetry": "Ag", "relative_intensity": null, "raman_active": true, "kinetic_energy": "O 76%", "motion": "shifts HCO₂ groups"}, {"frequency_cm-1": 226, "symmetry": "B3u (∥ a)", "relative_intensity": 0, "raman_active": false, "kinetic_energy": "O 91%", "motion": "bends C₂O₄ groups"}, {"frequency_cm-1": 227, "symmetry": "B3g", "relative_intensity": null, "raman_active": true, "kinetic_energy": "O 89%"}, {"frequency_cm-1": 242, "symmetry": "B3g", "relative_intensity": null, "raman_active": true, "kinetic_energy": "O 88%", "motion": "turns C₂O₄ groups"}, {"frequency_cm-1": 244, "symmetry": "B1g", "relative_intensity": null, "raman_active": true, "kinetic_energy": "O 86%"}, {"frequency_cm-1": 245, "symmetry": "Au", "relative_intensity": null, "raman_active": false, "kinetic_energy": "O 71%, C 20%", "motion": "shifts C₂O₄ groups"}, {"frequency_cm-1": 245, "symmetry": "B2g", "relative_intensity": null, "raman_active": true, "kinetic_energy": "O 87%", "motion": "turns HCO₂ groups"}, {"frequency_cm-1": 249, "symmetry": "Au", "relative_intensity": null, "raman_active": false, "kinetic_energy": "O 88%", "motion": "turns HCO₂ groups"}, {"frequency_cm-1": 255, "symmetry": "B3u (∥ a)", "relative_intensity": 0, "raman_active": false, "kinetic_energy": "O 86%", "motion": "stretches Tb–O"}, {"frequency_cm-1": 256, "symmetry": "B1u (∥ c)", "relative_intensity": 6, "raman_active": false, "kinetic_energy": "O 89%", "motion": "turns HCO₂ groups"}, {"frequency_cm-1": 257, "symmetry": "B2u (∥ b)", "relative_intensity": 8, "raman_active": false, "kinetic_energy": "O 62%, C 23%"}, {"frequency_cm-1": 266, "symmetry": "B1g", "relative_intensity": null, "raman_active": true, "kinetic_energy": "O 92%", "motion": "turns C₂O₄ groups"}, {"frequency_cm-1": 268, "symmetry": "Au", "relative_intensity": null, "raman_active": false, "kinetic_energy": "O 86%"}, {"frequency_cm-1": 273, "symmetry": "B2g", "relative_intensity": null, "raman_active": true, "kinetic_energy": "O 88%", "motion": "turns C₂O₄ groups"}, {"frequency_cm-1": 275, "symmetry": "Ag", "relative_intensity": null, "raman_active": true, "kinetic_energy": "O 95%", "motion": "stretches Tb–O"}, {"frequency_cm-1": 283, "symmetry": "B2u (∥ b)", "relative_intensity": 1, "raman_active": false, "kinetic_energy": "O 81%"}, {"frequency_cm-1": 284, "symmetry": "B3u (∥ a)", "relative_intensity": 0, "raman_active": false, "kinetic_energy": "O 68%, C 27%", "motion": "shifts C₂O₄ groups"}, {"frequency_cm-1": 286, "symmetry": "B1u (∥ c)", "relative_intensity": 0, "raman_active": false, "kinetic_energy": "O 71%, C 25%", "motion": "shifts C₂O₄ groups"}, {"frequency_cm-1": 290, "symmetry": "B3g", "relative_intensity": null, "raman_active": true, "kinetic_energy": "O 97%", "motion": "turns C₂O₄ groups"}, {"frequency_cm-1": 298, "symmetry": "B2g", "relative_intensity": null, "raman_active": true, "kinetic_energy": "O 82%, C 16%", "motion": "turns C₂O₄ groups"}, {"frequency_cm-1": 300, "symmetry": "Ag", "relative_intensity": null, "raman_active": true, "kinetic_energy": "O 90%", "motion": "turns C₂O₄ groups"}, {"frequency_cm-1": 301, "symmetry": "B1u (∥ c)", "relative_intensity": 1, "raman_active": false, "kinetic_energy": "O 78%, C 18%"}, {"frequency_cm-1": 304, "symmetry": "B1g", "relative_intensity": null, "raman_active": true, "kinetic_energy": "O 75%"}, {"frequency_cm-1": 308, "symmetry": "B1u (∥ c)", "relative_intensity": 0, "raman_active": false, "kinetic_energy": "O 70%, C 26%", "motion": "shifts HCO₂ groups"}, {"frequency_cm-1": 314, "symmetry": "B2g", "relative_intensity": null, "raman_active": true, "kinetic_energy": "O 69%, C 25%", "motion": "shifts HCO₂ groups"}, {"frequency_cm-1": 318, "symmetry": "Ag", "relative_intensity": null, "raman_active": true, "kinetic_energy": "O 74%, C 18%", "motion": "stretches Tb–O"}, {"frequency_cm-1": 330, "symmetry": "B3u (∥ a)", "relative_intensity": 0, "raman_active": false, "kinetic_energy": "O 74%, C 21%", "motion": "stretches Tb–O"}, {"frequency_cm-1": 399, "symmetry": "Au", "relative_intensity": null, "raman_active": false, "kinetic_energy": "O 94%", "motion": "bends C₂O₄ groups"}, {"frequency_cm-1": 407, "symmetry": "B3u (∥ a)", "relative_intensity": 2, "raman_active": false, "kinetic_energy": "O 94%", "motion": "bends C₂O₄ groups"}, {"frequency_cm-1": 409, "symmetry": "B2u (∥ b)", "relative_intensity": 0, "raman_active": false, "kinetic_energy": "O 93%", "motion": "bends C₂O₄ groups"}, {"frequency_cm-1": 434, "symmetry": "B1u (∥ c)", "relative_intensity": 0, "raman_active": false, "kinetic_energy": "O 92%", "motion": "bends C₂O₄ groups"}, {"frequency_cm-1": 487, "symmetry": "Au", "relative_intensity": null, "raman_active": false, "kinetic_energy": "C 67%, O 33%", "motion": "bends C₂O₄ groups"}, {"frequency_cm-1": 488, "symmetry": "B1u (∥ c)", "relative_intensity": 5, "raman_active": false, "kinetic_energy": "C 65%, O 35%", "motion": "bends C₂O₄ groups"}, {"frequency_cm-1": 499, "symmetry": "B2u (∥ b)", "relative_intensity": 1, "raman_active": false, "kinetic_energy": "C 64%, O 35%", "motion": "bends C₂O₄ groups"}, {"frequency_cm-1": 504, "symmetry": "B3g", "relative_intensity": null, "raman_active": true, "kinetic_energy": "O 90%", "motion": "bends C₂O₄ groups"}, {"frequency_cm-1": 504, "symmetry": "Ag", "relative_intensity": null, "raman_active": true, "kinetic_energy": "O 90%", "motion": "bends C₂O₄ groups"}, {"frequency_cm-1": 505, "symmetry": "B3u (∥ a)", "relative_intensity": 0, "raman_active": false, "kinetic_energy": "C 63%, O 37%", "motion": "bends C₂O₄ groups"}, {"frequency_cm-1": 508, "symmetry": "B1g", "relative_intensity": null, "raman_active": true, "kinetic_energy": "O 90%", "motion": "bends C₂O₄ groups"}, {"frequency_cm-1": 519, "symmetry": "B2g", "relative_intensity": null, "raman_active": true, "kinetic_energy": "O 89%", "motion": "bends C₂O₄ groups"}, {"frequency_cm-1": 614, "symmetry": "B1g", "relative_intensity": null, "raman_active": true, "kinetic_energy": "O 83%, C 17%", "motion": "bends C₂O₄ groups"}, {"frequency_cm-1": 617, "symmetry": "B3g", "relative_intensity": null, "raman_active": true, "kinetic_energy": "O 83%, C 17%", "motion": "bends C₂O₄ groups"}, {"frequency_cm-1": 621, "symmetry": "Ag", "relative_intensity": null, "raman_active": true, "kinetic_energy": "O 82%, C 18%", "motion": "bends C₂O₄ groups"}, {"frequency_cm-1": 632, "symmetry": "B2g", "relative_intensity": null, "raman_active": true, "kinetic_energy": "O 82%, C 18%", "motion": "bends C₂O₄ groups"}, {"frequency_cm-1": 787, "symmetry": "Ag", "relative_intensity": null, "raman_active": true, "kinetic_energy": "O 74%, C 24%", "motion": "bends HCO₂ groups"}, {"frequency_cm-1": 787, "symmetry": "B3u (∥ a)", "relative_intensity": 4, "raman_active": false, "kinetic_energy": "O 74%, C 24%", "motion": "bends HCO₂ groups"}, {"frequency_cm-1": 789, "symmetry": "B1u (∥ c)", "relative_intensity": 0, "raman_active": false, "kinetic_energy": "O 73%, C 25%", "motion": "bends HCO₂ groups"}, {"frequency_cm-1": 790, "symmetry": "B2u (∥ b)", "relative_intensity": 0, "raman_active": false, "kinetic_energy": "O 74%, C 26%", "motion": "bends C₂O₄ groups"}, {"frequency_cm-1": 792, "symmetry": "B2g", "relative_intensity": null, "raman_active": true, "kinetic_energy": "O 74%, C 24%", "motion": "bends HCO₂ groups"}, {"frequency_cm-1": 796, "symmetry": "B3u (∥ a)", "relative_intensity": 7, "raman_active": false, "kinetic_energy": "O 73%, C 27%", "motion": "bends C₂O₄ groups"}, {"frequency_cm-1": 796, "symmetry": "Au", "relative_intensity": null, "raman_active": false, "kinetic_energy": "O 74%, C 26%", "motion": "bends C₂O₄ groups"}, {"frequency_cm-1": 803, "symmetry": "B1u (∥ c)", "relative_intensity": 0, "raman_active": false, "kinetic_energy": "O 74%, C 25%", "motion": "bends C₂O₄ groups"}, {"frequency_cm-1": 848, "symmetry": "B1g", "relative_intensity": null, "raman_active": true, "kinetic_energy": "C 89%", "motion": "bends C₂O₄ groups"}, {"frequency_cm-1": 848, "symmetry": "Ag", "relative_intensity": null, "raman_active": true, "kinetic_energy": "C 89%", "motion": "bends C₂O₄ groups"}, {"frequency_cm-1": 851, "symmetry": "B3g", "relative_intensity": null, "raman_active": true, "kinetic_energy": "C 88%", "motion": "bends C₂O₄ groups"}, {"frequency_cm-1": 851, "symmetry": "B2g", "relative_intensity": null, "raman_active": true, "kinetic_energy": "C 88%", "motion": "bends C₂O₄ groups"}, {"frequency_cm-1": 917, "symmetry": "B3g", "relative_intensity": null, "raman_active": true, "kinetic_energy": "O 73%, C 27%", "motion": "stretches C–C"}, {"frequency_cm-1": 919, "symmetry": "B1g", "relative_intensity": null, "raman_active": true, "kinetic_energy": "O 72%, C 28%", "motion": "stretches C–C"}, {"frequency_cm-1": 923, "symmetry": "B2g", "relative_intensity": null, "raman_active": true, "kinetic_energy": "O 72%, C 28%", "motion": "stretches C–C"}, {"frequency_cm-1": 924, "symmetry": "Ag", "relative_intensity": null, "raman_active": true, "kinetic_energy": "O 72%, C 28%", "motion": "stretches C–C"}, {"frequency_cm-1": 1101, "symmetry": "Au", "relative_intensity": null, "raman_active": false, "kinetic_energy": "H 60%, C 34%", "motion": "bends HCO₂ groups"}, {"frequency_cm-1": 1101, "symmetry": "B3g", "relative_intensity": null, "raman_active": true, "kinetic_energy": "H 60%, C 34%", "motion": "bends HCO₂ groups"}, {"frequency_cm-1": 1109, "symmetry": "B2u (∥ b)", "relative_intensity": 0, "raman_active": false, "kinetic_energy": "H 62%, C 33%", "motion": "bends HCO₂ groups"}, {"frequency_cm-1": 1109, "symmetry": "B1g", "relative_intensity": null, "raman_active": true, "kinetic_energy": "H 62%, C 33%", "motion": "bends HCO₂ groups"}, {"frequency_cm-1": 1344, "symmetry": "B2u (∥ b)", "relative_intensity": 13, "raman_active": false, "kinetic_energy": "O 55%, C 45%", "motion": "stretches C–O symmetrically"}, {"frequency_cm-1": 1347, "symmetry": "Au", "relative_intensity": null, "raman_active": false, "kinetic_energy": "O 55%, C 45%", "motion": "stretches C–O symmetrically"}, {"frequency_cm-1": 1351, "symmetry": "B1u (∥ c)", "relative_intensity": 17, "raman_active": false, "kinetic_energy": "O 55%, C 44%", "motion": "stretches C–O symmetrically"}, {"frequency_cm-1": 1357, "symmetry": "B3u (∥ a)", "relative_intensity": 5, "raman_active": false, "kinetic_energy": "O 56%, C 42%", "motion": "stretches C–O symmetrically"}, {"frequency_cm-1": 1368, "symmetry": "B2g", "relative_intensity": null, "raman_active": true, "kinetic_energy": "O 51%, C 38%", "motion": "stretches C–O"}, {"frequency_cm-1": 1376, "symmetry": "B1u (∥ c)", "relative_intensity": 3, "raman_active": false, "kinetic_energy": "O 52%, C 37%", "motion": "stretches C–O"}, {"frequency_cm-1": 1379, "symmetry": "Ag", "relative_intensity": null, "raman_active": true, "kinetic_energy": "O 51%, C 35%", "motion": "stretches C–O symmetrically"}, {"frequency_cm-1": 1381, "symmetry": "B3u (∥ a)", "relative_intensity": 16, "raman_active": false, "kinetic_energy": "O 53%, C 35%", "motion": "stretches C–O symmetrically"}, {"frequency_cm-1": 1459, "symmetry": "Ag", "relative_intensity": null, "raman_active": true, "kinetic_energy": "H 61%, O 21%, C 18%", "motion": "bends HCO₂ groups"}, {"frequency_cm-1": 1463, "symmetry": "B3u (∥ a)", "relative_intensity": 0, "raman_active": false, "kinetic_energy": "H 78%", "motion": "bends HCO₂ groups"}, {"frequency_cm-1": 1464, "symmetry": "B1u (∥ c)", "relative_intensity": 7, "raman_active": false, "kinetic_energy": "H 72%, O 19%", "motion": "bends HCO₂ groups"}, {"frequency_cm-1": 1465, "symmetry": "B2g", "relative_intensity": null, "raman_active": true, "kinetic_energy": "H 68%, O 19%", "motion": "bends HCO₂ groups"}, {"frequency_cm-1": 1468, "symmetry": "B1g", "relative_intensity": null, "raman_active": true, "kinetic_energy": "C 65%, O 35%", "motion": "stretches C–O symmetrically"}, {"frequency_cm-1": 1468, "symmetry": "B3g", "relative_intensity": null, "raman_active": true, "kinetic_energy": "C 65%, O 35%", "motion": "stretches C–O symmetrically"}, {"frequency_cm-1": 1472, "symmetry": "B2g", "relative_intensity": null, "raman_active": true, "kinetic_energy": "C 57%, O 34%", "motion": "stretches C–O symmetrically"}, {"frequency_cm-1": 1474, "symmetry": "Ag", "relative_intensity": null, "raman_active": true, "kinetic_energy": "C 54%, O 31%, H 16%", "motion": "stretches C–O symmetrically"}, {"frequency_cm-1": 1597, "symmetry": "Ag", "relative_intensity": null, "raman_active": true, "kinetic_energy": "C 69%, O 26%", "motion": "stretches C–O antisymmetrically"}, {"frequency_cm-1": 1599, "symmetry": "B3u (∥ a)", "relative_intensity": 0, "raman_active": false, "kinetic_energy": "C 69%, O 26%", "motion": "stretches C–O antisymmetrically"}, {"frequency_cm-1": 1621, "symmetry": "B1u (∥ c)", "relative_intensity": 41, "raman_active": false, "kinetic_energy": "C 65%, O 23%", "motion": "stretches C–O antisymmetrically"}, {"frequency_cm-1": 1623, "symmetry": "B2g", "relative_intensity": null, "raman_active": true, "kinetic_energy": "C 66%, O 24%", "motion": "stretches C–O antisymmetrically"}, {"frequency_cm-1": 1646, "symmetry": "B1g", "relative_intensity": null, "raman_active": true, "kinetic_energy": "C 75%, O 25%", "motion": "stretches C–O antisymmetrically"}, {"frequency_cm-1": 1646, "symmetry": "Au", "relative_intensity": null, "raman_active": false, "kinetic_energy": "C 69%, O 31%", "motion": "stretches C–O antisymmetrically"}, {"frequency_cm-1": 1650, "symmetry": "B2u (∥ b)", "relative_intensity": 100, "raman_active": false, "kinetic_energy": "C 69%, O 31%", "motion": "stretches C–O antisymmetrically"}, {"frequency_cm-1": 1659, "symmetry": "Ag", "relative_intensity": null, "raman_active": true, "kinetic_energy": "C 74%, O 26%", "motion": "stretches C–O antisymmetrically"}, {"frequency_cm-1": 1661, "symmetry": "B3g", "relative_intensity": null, "raman_active": true, "kinetic_energy": "C 74%, O 26%", "motion": "stretches C–O antisymmetrically"}, {"frequency_cm-1": 1672, "symmetry": "B1u (∥ c)", "relative_intensity": 43, "raman_active": false, "kinetic_energy": "C 69%, O 31%", "motion": "stretches C–O antisymmetrically"}, {"frequency_cm-1": 1686, "symmetry": "B2g", "relative_intensity": null, "raman_active": true, "kinetic_energy": "C 73%, O 26%", "motion": "stretches C–O antisymmetrically"}, {"frequency_cm-1": 1744, "symmetry": "B3u (∥ a)", "relative_intensity": 14, "raman_active": false, "kinetic_energy": "C 68%, O 32%", "motion": "stretches C–O antisymmetrically"}, {"frequency_cm-1": 3140, "symmetry": "Ag", "relative_intensity": null, "raman_active": true, "kinetic_energy": "H 92%", "motion": "stretches C–H"}, {"frequency_cm-1": 3140, "symmetry": "B3u (∥ a)", "relative_intensity": 2, "raman_active": false, "kinetic_energy": "H 92%", "motion": "stretches C–H"}, {"frequency_cm-1": 3145, "symmetry": "B2g", "relative_intensity": null, "raman_active": true, "kinetic_energy": "H 92%", "motion": "stretches C–H"}, {"frequency_cm-1": 3145, "symmetry": "B1u (∥ c)", "relative_intensity": 0, "raman_active": false, "kinetic_energy": "H 92%", "motion": "stretches C–H"}]}, "structure": {"cell": {"a": 6.984, "b": 10.495, "c": 6.546}, "sites": [["Tb", "4c", 0.2017, 0.25, 0.1334], ["H", "4c", 0.2837, 0.25, 0.6192], ["C", "4c", 0.1281, 0.25, 0.6297], ["C", "8d", 0.0958, 0.5211, 0.9516], ["O", "4c", 0.0348, 0.25, 0.4629], ["O", "4c", 0.0543, 0.25, 0.8029], ["O", "8d", 0.0877, 0.6238, 0.8506], ["O", "8d", 0.24, 0.0456, 0.9794]], "relaxed_in": "r²SCAN+rVV10", "starting_structure": "a measured one from the Crystallography Open Database"}, "ground_state": {"method": "r²SCAN+rVV10", "program": "our DFT code", "energy_above_hull_meV_per_atom": 73, "magnetic_order_without_4f_moments": "none"}, "notes_on_the_results": {"notes": ["The Born charges, as means over directions and each element's atoms, are 4.05 for Tb, 0.18 for H, 1.58 for C and −1.50 for O. A line's dipole needn't follow from the mean Born charges, since their principal values run from 0.32 to 3.48 for C and from −2.90 to −0.60 for O.", "The lowest vibration at Γ, at 40i cm⁻¹, is too near zero to tell whether the crystal would distort."]}, "run_times": {"this_property": ["Our DFT code, r²SCAN+rVV10 finite-difference Γ-point phonons with their ground state (44 atoms, 24 k-points): 48 min on 16 vCPUs (Intel Xeon).", "Our DFT code, r²SCAN DFPT permittivity and Born charges with their ground state (44 atoms, 24 k-points): 4.0 min on 16 vCPUs (Intel Xeon).", "Together these used 14 vCPU-hours."]}}